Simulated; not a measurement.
{"formula": "La4Mg3Fe2", "space_group": "P2/m", "property": "Bader charges", "method": {"name": "r²SCAN, with Bader's analysis of the density", "program": "our DFT code", "known_error": "In our tests on over 100 crystals, our DFT code's and VASP's mean charges of an element differed by 0.01 e in the median, and by about 0.3 e at most, in perchlorates, where our DFT code's match a calculation with all the electrons."}, "notes": ["Sites are numbered by element in the order of the structure's list, and are given only where an element's atoms differ by 0.05 e or more.", "A Bader charge is not an oxidation state: in a salt it's usually smaller, and in an alloy it also counts how the atoms share the space.", "Our own script averages the atoms' charges, and gives any maximum of the density on a bond between two like atoms of a non-metal or metalloid to those atoms.", "Electrons between the atoms, as in an electride, count as an atom's unless the density has a maximum there.", "The remaining notes are on the crystal's structure and ground state.", "r²SCAN puts the magnetic metals Cr, Fe and Co too low in energy beside many of their compounds, so one that has been made can seem unstable, most of all where that element is among its competing phases.", "r²SCAN can give a metal moments that are too large, or that the real one lacks, and can choose the wrong order."], "structure": {"cell": {"a": 7.837, "b": 3.991, "c": 8.554, "beta": 109.89}, "sites": [["La", "2m", 0.0919, 0, 0.7206], ["La", "2m", 0.3896, 0, 0.1897], ["Mg", "1b", 0, 0.5, 0], ["Mg", "2n", 0.295, 0.5, 0.506], ["Fe", "2n", 0.3609, 0.5, 0.9042]], "relaxed_in": "r²SCAN", "starting_structure": "a calculated one from the Open Quantum Materials Database"}, "values": {"mean_charges_e": {"La": 0.83, "Mg": -0.13, "Fe": -1.48}, "charges_of_unlike_sites_e": {"La1": 0.63, "La2": 1.04, "Mg1": 0.08, "Mg2": -0.23}, "mean_basin_volumes_Å3": {"La": 29.5, "Mg": 26.6, "Fe": 26.9}}, "ground_state": {"method": "r²SCAN", "program": "our DFT code", "energy_above_hull_meV_per_atom": 123, "magnetic_order": "antiferromagnetic"}, "run_times": {"this_property": ["Our DFT code, r²SCAN single point with Bader charges (18 atoms, 192 k-points, spin-polarised): 68 s on 16 vCPUs (AMD EPYC)."]}}